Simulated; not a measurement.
{"formula": "MgSiAs2", "space_group": "I-42d", "property": "point defect", "of": {"defect": "C on As's site"}, "method": {"name": "HSE06 supercell at one k-point, with the atoms held where r²SCAN left them after a search in PBEsol, and corrected for its size", "program": "VASP 6.6.1, with our DFT code for the band gap and the permittivities, and pydefect 0.10.1 for the correction", "known_error": "Only two deep acceptors' levels were checked, which were 0.06 and 0.13 eV deeper than measured; it binds localised holes less deeply than our study in r²SCAN, by up to 2 eV in the widest gaps."}, "notes": ["Charges from +1 to −1 were calculated, in a supercell of 48 atoms whose images lie 10.8 Å apart. There, at one k-point, VASP relaxed six defect structures with PBEsol, and then, with r²SCAN, the best at each charge that the defect held. A relaxation stops, often at its first step in the second functional, once it is predicted to gain under 4 meV more in the first or 8 meV in the second, and that gain is counted. One that runs out of steps may have up to 50 meV left. The size correction (after Kumagai and Oba) uses a static permittivity of 10.7 to 11.0 by axis.", "Only the nearest neighbours are listed, so longer bonds may be left out.", "The remaining notes are on the crystal's structure and ground state.", "The gap in r²SCAN is typically 20 to 30% too narrow, by our tests."], "values": {"host_band_gap_eV": 1.81, "stable_charges": [0, -1], "further_charges_may_be_stable": true, "transition_levels": [{"charges": "0/-1", "above_valence_band_eV": 0.14, "below_conduction_band_eV": 1.67}]}, "structure": {"cell": {"a": 5.917, "c": 10.686}, "sites": [["Mg", "4a", 0, 0, 0], ["Si", "4b", 0, 0, 0.5], ["As", "8d", 0.2865, 0.25, 0.125]], "relaxed_in": "r²SCAN", "starting_structure": "a calculated one from the Materials Project"}, "ground_state": {"method": "r²SCAN", "program": "our DFT code", "energy_above_hull_meV_per_atom": 0, "magnetic_order": "none"}, "notes_on_the_results": {"notes": ["VASP then ran HSE06 on three of the defect's structures and on the perfect cell, with the atoms held. Those are the states that were stable in r²SCAN or might become so, and the hybrid hasn't tested any other charge. The valence-band top is the perfect cell's highest level, moved by r²SCAN's step from its k-point to the true top, and the gap of 1.8 eV is HSE06's by our DFT code.", "As the Fermi level rises through the gap, the defect's charge goes from 0 to −1. (0/−1) lies 0.14 eV above the valence-band top and 1.67 eV below the conduction-band bottom. No positive state was found to be stable in the gap (but no starting structure put a second hole into the first one's distortion).", "Counting from the valence-band top, the study from r²SCAN's energies, in the same gap, has (0/−1) at 0.19 eV.", "At a charge of −1, it has 2 Si at 1.85 Å and 2 Mg at 2.24 Å, where As had 2 Si at 2.36 Å and 2 Mg at 2.62 Å. At a charge of 0, with one unpaired electron and 46% of the atoms' spin on two As, it has 2 Si at 1.84 Å and 2 Mg at 2.25 Å, where As had 2 Si at 2.36 Å and 2 Mg at 2.62 Å."]}, "run_times": {"this_property": ["Our DFT code, r²SCAN single point (8 atoms, 75 k-points): 7 s on 4 vCPUs (Intel Xeon).", "Our DFT code, HSE06 single point with band energies (8 atoms, 75 k-points, bands at 3 k-points): 53 s on 16 vCPUs (Intel Xeon).", "Our DFT code, r²SCAN single point with band energies (8 atoms, 5×5×5 k-mesh, bands at 4 k-points): 11 s on 4 vCPUs (Intel Xeon).", "Our DFT code, r²SCAN DFPT Γ-point phonons, permittivity and Born charges with their ground state (8 atoms, 75 k-points, 144-point k-mesh for the field's response in a reduced basis): 3.8 min on 16 vCPUs (Intel Xeon).", "pydefect, finite-size charge corrections, 13 runs: 2 to 4 s each on 4 vCPUs, summing to 39 s.", "Its runs, timed or not, include those on the perfect crystal, and the semilocal search for the defect's structures."]}}